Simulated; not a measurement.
{"material": "amorphous Si₆₀N₂₁B₁₁H₈ at 2.279 g/cm³", "nominal_atomic_percent": {"B": 11.0, "H": 8.0, "N": 21.0, "Si": 60.0}, "how_its_cells_were_made": "Learned potentials (NEPs) cooled 6 melts of about 106 atoms (starting temperature 2900 to 3400 K) at 6.4 to 7.4 K/ps, at the stated density. Of several coolings of each, the amorphous one of lowest energy was annealed by the learned potential PET-MAD. The amorphous ones were 5 from NEP89 and 1 from the NEP fitted to PBEsol. VASP, in r²SCAN+rVV10 without spin, then relaxed each glass's atoms at 0 K. Springs hindered gas molecules from forming while it was hot. The density is an input. So fast a quench leaves far more dangling bonds than a real film has, and the composition may really crystallise or unmix.", "caution": "Some of these results are doubtful; see the notes after them.", "cell": "Number 1 of 6. One cell's values scatter about the glass's.", "atoms_in_the_cell": {"B": 12, "H": 8, "N": 22, "Si": 63}, "structure": {"method": "A learned potential's quench, last relaxed in r²SCAN+rVV10 by our DFT code.", "cubic_cell_side_angstrom": 11.73, "positions_angstrom": {"B": [[7.89, 1.07, 3.42], [7.53, 4.94, 1.89], [6.53, 10.72, 5.72], [7.25, 6.62, 6.8], [9.78, 8.53, 5.67], [10.04, 8.51, 7.29], [7.15, 2.31, 8.71], [7.42, 5.81, 4.36], [5.72, 1.66, 1.99], [7.75, 6.36, 11.57], [1.03, 10.08, 4.52], [4.52, 11.41, 2.69]], "H": [[5.87, 11.44, 8.49], [4.29, 1.4, 5.51], [8.88, 7.91, 5.21], [5.02, 5.24, 6.69], [5.67, 10.22, 6.39], [10.6, 11.12, 1.67], [4.52, 7.45, 10.58], [5.32, 2.69, 1.47]], "N": [[7.35, 2.91, 5.45], [9.57, 3.95, 6.89], [6.99, 1.98, 2.88], [6.98, 9.89, 4.6], [5.25, 5.05, 9.31], [7.81, 6.24, 1.3], [7.3, 3.71, 8.18], [6.92, 0.28, 6.18], [7.48, 5.58, 5.81], [7.41, 4.75, 3.33], [6.48, 7.82, 6.5], [9.66, 1.35, 6.23], [4.7, 1.05, 2.94], [7.99, 9.05, 1.98], [7.35, 7.16, 3.89], [7.69, 5.14, 10.8], [7.7, 6.38, 8.21], [10.87, 0.95, 3.64], [5.59, 10.47, 2.33], [4.9, 3.53, 3.92], [3.28, 10.73, 2.47], [8.31, 11.61, 2.62]], "Si": [[4.51, 10.41, 11.28], [11.14, 7.02, 6.19], [1.94, 2.81, 3.59], [8.11, 1.33, 5.41], [3.37, 4.39, 0.3], [4.04, 2.01, 4.18], [3.69, 4.22, 2.81], [6.36, 8.25, 4.82], [4.5, 3.58, 10.02], [2.74, 6.13, 3.71], [0.95, 6.27, 2.12], [10.05, 2.41, 7.61], [10.82, 4.84, 6.14], [1.69, 6.79, 5.74], [5.99, 0.48, 0.25], [10.92, 9.29, 4.2], [2.31, 7.91, 1.02], [7.6, 3.73, 0.2], [4.5, 5.86, 7.96], [4.21, 9.39, 1.81], [11.37, 9.91, 7.88], [7.71, 8.21, 10.61], [0.57, 1.21, 2.6], [0.35, 2.82, 8.81], [8.72, 9.57, 0.42], [10.72, 7.58, 2.53], [1.59, 10.83, 2.72], [4.2, 8.01, 3.8], [8.96, 1.43, 9.46], [1.48, 6.89, 9.52], [2.22, 10.79, 10.55], [0.76, 11.25, 6.18], [0.65, 0.94, 10.34], [2.09, 3.38, 7.37], [11.16, 1.26, 5.35], [8.32, 7.44, 2.47], [2.7, 11.71, 7.64], [7.88, 4.07, 6.59], [7.03, 5.08, 9.18], [5.21, 8.08, 7.73], [1.02, 4.37, 0.55], [10.77, 6.89, 10.2], [3.9, 2.01, 8.04], [2.51, 8.9, 5.17], [10.82, 8.49, 0.33], [10.08, 11.22, 3.07], [9.39, 2.13, 11.71], [3.42, 9.51, 7.22], [10.59, 11.48, 9.43], [1.02, 9.78, 0.62], [8.28, 0.13, 0.7], [6.63, 3.32, 3.92], [5.54, 8.75, 9.97], [8.97, 7.56, 8.72], [0.71, 3.28, 5.48], [0.02, 4.81, 10.22], [6.18, 0.92, 7.68], [11.71, 2.17, 0.55], [6.3, 2.27, 10.57], [3.18, 6.59, 11.15], [7.16, 10.23, 2.92], [1.7, 9.22, 8.85], [2.26, 5.69, 7.69]]}}, "density": {"method": "It's an input.", "g_per_cm3": 2.28}, "pressure": {"method": "The static pressure at that density, in r²SCAN+rVV10 by our DFT code.", "known_error": "It was within 1.5 GPa of VASP's in 19 films. It depends on the quench, and isn't a prediction of a deposited film's stress.", "gpa": -0.8}, "thermal_conductivity": {"method": "Calculated by the harmonic theory of Allen and Feldman, in r²SCAN+rVV10 without spin, by our plane-wave PAW DFT code. That relaxed the cell's atoms again at its volume, to 0.003 eV/Å, and found its force constants by perturbation theory, at 500 eV and the k-point (¼, ¼, ¼). They were interpolated to 4×4×4 wavevectors. The long-ranged forces of the Born charges are left out in this cell, where the filled and empty levels at that k-point, which may be a defect's, lie within 0.5 eV, and the levels there are smeared by 0.05 eV. A mode's diffusivity sums its couplings to the others by the heat flux, and we gave that sum's delta function a Gaussian's standard deviation of 1.3 meV, which is four spacings of the lower half of the modes. The modes have Bose–Einstein statistics, and the structure is frozen at every temperature. Anharmonicity, the long free paths of sound waves, any electrons' heat and a film's interfaces are left out.", "known_error": "It failed its check, and can read far too low. For 17 films of silicon nitride, silicon and carbon at room temperature, it gave a median 0.7 of the measured value, and 0.4 to 1.0 for eight in ten. It told them apart no better than one constant does. Hydrogenated silicon came out at a third of the measured value, and a bulk diamond-like carbon at under a tenth. Three carbon films read 0.8 to 1.5 at room temperature, and 0.4 to 0.9 at 100 K.", "cautions": ["Some of these results are doubtful; see the notes after them."], "at_300_k_w_per_m_k": 0.738, "along_x_y_and_z_at_300_k_w_per_m_k": [0.662, 0.781, 0.773], "by_temperature_w_per_m_k": {"100 K": 0.396, "150 K": 0.547, "200 K": 0.641, "250 K": 0.7, "300 K": 0.738, "400 K": 0.784, "500 K": 0.808, "600 K": 0.822}, "notes_on_the_results": {"cautions": ["In this cell, halving or doubling the Gaussian changes the value at 100 K by 14%."]}}, "notes_on_the_results": {"caution": ["Some or all of this glass's cells have partly unmixed, into domains about as wide as a cell. So the values can depend on the cell's size, and needn't be a uniform glass's."]}, "run_times": ["r²SCAN+rVV10 relaxation, perturbation theory and Allen–Feldman sums in our DFT code (105 atoms): 621 s on 16 vCPUs (AMD EPYC)."]}